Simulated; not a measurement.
{"formula": "Ca3Tl5", "space_group": "Cmcm", "property": "plasma frequency and Fermi velocity", "method": {"name": "r²SCAN", "program": "The DFT code and BoltzTraP2 26.3.1", "known_error": "In our tests on 28 metals, its plasma frequencies missed the measured ones by 13% in the median and were mostly too high, most of all in the magnets Fe and FeSn, at 1.7 and 2.6 times the measured."}, "notes": ["BoltzTraP2 interpolated the bands from 580 irreducible k-points. The sums over the Fermi surface are at 300 K, without spin–orbit coupling. The plasma frequency is Drude's, unscreened. All electrons are taken to have one mean free path λ, which isn't calculated. Correlations that make electrons heavier are left out."], "structure": {"cell": {"a": 10.277, "b": 8.344, "c": 10.657}, "sites": [["Ca", "4c", 0, 0.0805, 0.25], ["Ca", "8e", 0.2854, 0, 0], ["Tl", "4c", 0, 0.4739, 0.25], ["Tl", "8f", 0, 0.2046, 0.5342], ["Tl", "8g", 0.2142, 0.7612, 0.25]], "relaxed_in": "r²SCAN", "starting_structure": "a calculated one from the Materials Project"}, "values": {"plasma_frequency_eV": 3.29, "rms_fermi_velocity_1e5_m_per_s": 5.52, "resistivity_times_mean_free_path_1e-16_ohm_m2": 26.7, "lowest_plasma_frequency_eV": 3.24, "highest_plasma_frequency_eV": 3.4, "resistivity_times_mean_free_path_along_best_axis_1e-16_ohm_m2": 25.6, "resistivity_times_mean_free_path_along_worst_axis_1e-16_ohm_m2": 28.0}, "ground_state": {"method": "r²SCAN", "program": "dft", "energy_above_hull_meV_per_atom": 1, "magnetic_order": "none"}, "notes_on_the_results": {"notes": ["The plasma frequency is 3.40 eV along c, 3.24 along b and 3.24 along a, with a root mean square of 3.29. On their own k-mesh, these sums have 0.39 states per eV and atom at the Fermi level.", "The resistivity times λ is 25.6 × 10⁻¹⁶ Ω m² along c, 26.5 along a and 28.0 along b, with a harmonic mean of 26.7."]}, "run_times": {"this_property": ["r²SCAN single point with band energies, 7 runs (16 atoms, 96 k-points): from 20 s (bands at 42 k-points) to 67 s (bands at 580 k-points) on 16 vCPUs (AMD EPYC), summing to 4.2 min.", "BoltzTraP2, band interpolation and Boltzmann transport, 4 runs (16 atoms): from 3 s (7 bands, 42 irreducible k-points) to 9 s (9 bands, 580 irreducible k-points) on 4 vCPUs (AMD EPYC), summing to 21 s.", "Together these used 68 vCPU-minutes."]}}